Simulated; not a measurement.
{"formula": "BaY2Si2O7F2", "space_group": "P-1", "property": "relaxed structure and formation energy", "method": {"name": "r²SCAN", "program": "dft", "known_error": "On oxides and halides in our tests, it missed measured formation enthalpies by 0.07 eV per atom and volumes by 1% on average. Its competing phases and elements may have used one too. Put on one zero, their energies agreed within 0.13 meV per atom in nine of ten, but about one magnetic run in fifty ended in another state."}, "notes": ["A learned potential took the relaxation's first steps, and DFT finished it. No distortion of lower symmetry was looked for, except any that an order of spins or orbitals brings, so the crystal may be unstable against one.", "The hull is built from a list of measured and predicted phases of these elements, in the same method. Most of those were relaxed by a learned potential and then loosely by DFT, which in a few left the potential's cell as it was.", "In our tests the cohesive energies of 22 transition metals missed by 0.4 eV per atom on average, and a compound carries its elements' errors in proportion.", "A label such as Y1 counts that element's sites, in the structure's order.", "Our list of phases has no other structure of this formula, so none was compared.", "The gap in r²SCAN is typically 20 to 30% too narrow, by our tests."], "values": {"formation_energy_eV_per_atom": -3.664, "energy_above_hull_meV_per_atom": 0, "cohesive_energy_eV_per_atom": 6.61, "band_gap_eV": 5.86, "gap_is_direct": true, "least_direct_gap_eV": 5.86, "density_g_per_cm3": 4.63, "volume_Å3_per_atom": 13.36, "magnetic_order": "none", "dimensions_of_bonding": 3, "is_polar": false, "nearest_neighbours_Å": {"Si–O": 1.6, "Y–F": 2.19, "Y–O": 2.24, "Ba–F": 2.62}, "neighbours": {"Ba": "2 F at 2.62 and 2.69 Å and 7 O at 2.69 to 3.04 Å [2 more O at 3.47 to 3.48 Å]", "Y1": "7 O at 2.24 to 2.63 Å [1 more O at 3.33 Å]", "Y2": "4 F at 2.19 to 2.47 Å and 4 O (1 at 2.29, 1 at 2.35 and 2 at 2.42 Å)", "Si1 and Si2": "4 O at 1.60 to 1.69 Å [SiO₄ tetrahedron, angles 102 to 117°]", "O1 and O3": "1 Si at 1.61 to 1.63 Å, 2 Y at 2.29 to 2.42 Å and 1 Ba at 2.69 to 2.83 Å", "O2": "1 Si at 1.64 Å, 2 Y at 2.26 and 2.38 Å and 1 Ba at 3.04 Å", "O4": "1 Si at 1.62 Å, 1 Y at 2.24 Å and 2 Ba at 2.76 and 3.01 Å", "O5": "2 Si at 1.67 and 1.69 Å (127° apart), 1 Y at 2.63 Å and 1 Ba at 2.95 Å", "O6": "1 Si at 1.60 Å, 1 Y at 2.24 Å and 1 Ba at 2.81 Å", "O7": "1 Si at 1.61 Å and 2 Y at 2.34 and 2.35 Å", "F1": "2 Y at 2.19 and 2.47 Å and 1 Ba at 2.62 Å", "F2": "2 Y at 2.26 and 2.35 Å (115° apart) and 1 Ba at 2.69 Å"}, "shortest_distances_of_other_pairs_Å": {"Si–Si": 3.01, "Y–Si": 3.07, "Ba–Si": 3.48, "Y–Y": 3.56, "Ba–Y": 3.74}, "lowest_mixture_of_other_formulas": [{"formula": "BaY2Si3O10", "space_group": "P2_1/m", "share_of_atoms": 0.605, "formation_energy_eV_per_atom": -3.441, "structure_is_from": "the Materials Project"}, {"formula": "Ba4Y3F17", "space_group": "P1", "share_of_atoms": 0.202, "formation_energy_eV_per_atom": -4.376, "structure_is_from": "the Materials Project"}, {"formula": "Y2SiO5", "space_group": "C2/c", "share_of_atoms": 0.101, "formation_energy_eV_per_atom": -3.656, "structure_is_from": "the Materials Project"}, {"formula": "Y2Si2O7", "space_group": "C2/m", "share_of_atoms": 0.092, "formation_energy_eV_per_atom": -3.505, "structure_is_from": "the Materials Project"}], "energy_above_that_mixture_meV_per_atom": -7}, "measured": ["Measured at an unlisted temperature: a = 5.158 Å, b = 6.839 Å, c = 11.786 Å, α = 93.02°, β = 102.05° and γ = 111.55° (McMillen et al., Journal of Solid State Chemistry, 2012; COD 1562917). The relaxed volume is 0.1% smaller. In the measured cell, the relaxed fractional coordinates put every atom within 0.10 Å of its measured place.", "Measured: volume 13.37 Å³/atom (293 K, diffraction)."], "structure": {"cell": {"a": 5.168, "b": 6.842, "c": 11.744, "alpha": 92.96, "beta": 102.14, "gamma": 111.48}, "sites": [["Ba", "2i", 0.094, 0.3803, 0.2497], ["Y", "2i", 0.1729, 0.2017, 0.624], ["Y", "2i", 0.3166, 0.1948, 0.9559], ["Si", "2i", 0.2722, 0.9321, 0.218], ["Si", "2i", 0.372, 0.7516, 0.5656], ["O", "2i", 0.0215, 0.2737, 0.7909], ["O", "2i", 0.1272, 0.8534, 0.5558], ["O", "2i", 0.1722, 0.0587, 0.1168], ["O", "2i", 0.2942, 0.554, 0.6399], ["O", "2i", 0.3171, 0.0689, 0.3476], ["O", "2i", 0.4253, 0.7027, 0.4395], ["O", "2i", 0.448, 0.1183, 0.7846], ["F", "2i", 0.2862, 0.8261, 0.9457], ["F", "2i", 0.346, 0.4817, 0.0705]], "relaxed_in": "r²SCAN", "before_relaxation": {"source": "a measured one from the Crystallography Open Database", "space_group": "P-1", "cell": {"a": 5.158, "b": 6.839, "c": 11.786, "alpha": 93.02, "beta": 102.05, "gamma": 111.55}, "sites": [["Ba", "2i", 0.0962, 0.3807, 0.2504], ["Y", "2i", 0.1727, 0.2011, 0.6236], ["Y", "2i", 0.3181, 0.195, 0.9557], ["Si", "2i", 0.2719, 0.9314, 0.2182], ["Si", "2i", 0.3722, 0.7511, 0.566], ["O", "2i", 0.0227, 0.2737, 0.7905], ["O", "2i", 0.1254, 0.8519, 0.5558], ["O", "2i", 0.1751, 0.0589, 0.1172], ["O", "2i", 0.2957, 0.5539, 0.6404], ["O", "2i", 0.3167, 0.0682, 0.3476], ["O", "2i", 0.422, 0.7012, 0.4399], ["O", "2i", 0.4502, 0.1208, 0.784], ["F", "2i", 0.2868, 0.8271, 0.9432], ["F", "2i", 0.3296, 0.4823, 0.0644]]}}, "notes_on_the_results": {"notes": ["Through its 7 O and 2 F, Ba shares edges with 5 Y and 3 Si, and corners with 2 Ba, 4 Y and 2 Si. Through its 7 O, Y1 shares edges with 3 Ba, 2 Y and 1 Si, and corners with 1 Ba and 6 Si. Through its 4 O and 4 F, Y2 shares edges with 2 Ba, 4 Y and 1 Si, and corners with 3 Ba and 2 Si. Through its 4 O, Si1 shares edges with 1 Ba and 2 Y, and corners with 1 Ba, 3 Y and 1 Si (Si–O–Si 127°). Through its 4 O, Si2 shares edges with 2 Ba, and corners with 1 Ba, 5 Y and 1 Si (Si–O–Si 127°).", "The formation energy is relative to bcc Ba, hcp Y (ferromagnetic in r²SCAN, unlike the real metal; the moments lower that metal by about 40 meV per Y atom), diamond Si, O₂ molecules and F₂ molecules.", "The relaxed crystal is itself among the listed phases, one from the Materials Project, and the Materials Project or the COD lists a sample in its space group.", "No moments survive from a start with parallel spins.", "The band gap is direct, at Γ. The valence bands are as high at the zone-boundary point k = (0, 0, 0.5), to within 0.01 eV. Here k is in the reciprocal axes of the conventional cell."]}, "run_times": {"relaxation_and_ground_state": ["The learned potential PET-MAD, first guess at the structure, which DFT may not use (28 atoms): 14 s on 4 vCPUs (AMD EPYC).", "r²SCAN single point, 2 runs (28 atoms): 13 s (30 k-points, spin-polarised) and 20 s (126 k-points) on 16 vCPUs (AMD EPYC).", "r²SCAN relaxation (28 atoms, 30 k-points, 6 steps): 14 s on 16 vCPUs (AMD EPYC).", "r²SCAN single point with band energies, 2 runs (28 atoms, 30 k-points): 10 s (bands at 29 k-points) and 20 s (bands at 107 k-points) on 16 vCPUs (AMD EPYC).", "Together these used 21 vCPU-minutes."]}}